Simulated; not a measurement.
{"formula": "Ti6IrBi2", "space_group": "P-62m", "property": "plasma frequency and Fermi velocity", "method": {"name": "r²SCAN", "program": "The DFT code and BoltzTraP2 26.3.1", "known_error": "In our tests on 28 metals, its plasma frequencies missed the measured ones by 13% in the median and were mostly too high, most of all in the magnets Fe and FeSn, at 1.7 and 2.6 times the measured."}, "notes": ["BoltzTraP2 interpolated the bands from 724 irreducible k-points. The sums over the Fermi surface are at 300 K, without spin–orbit coupling, averaged over magnetic domains. The plasma frequency is Drude's, unscreened. All electrons are taken to have one mean free path λ, which isn't calculated. Correlations that make electrons heavier are left out.", "These are the figures of the magnetic order that is given, and can change much with that order."], "caution": "The crystal's structure or ground state is in some doubt; see the notes after the results.", "structure": {"cell": {"a": 7.479, "c": 3.53}, "sites": [["Ti", "3f", 0.3856, 0, 0], ["Ti", "3g", 0.7569, 0, 0.5], ["Ir", "1a", 0, 0, 0], ["Bi", "2d", "1/3", "2/3", 0.5]], "relaxed_in": "r²SCAN", "starting_structure": "a calculated one from the Open Quantum Materials Database"}, "values": {"plasma_frequency_eV": 1.5, "rms_fermi_velocity_1e5_m_per_s": 2.22, "resistivity_times_mean_free_path_1e-16_ohm_m2": 53.2, "lowest_plasma_frequency_eV": 1.23, "highest_plasma_frequency_eV": 1.92, "resistivity_times_mean_free_path_along_best_axis_1e-16_ohm_m2": 34.4, "resistivity_times_mean_free_path_along_worst_axis_1e-16_ohm_m2": 73.1}, "ground_state": {"method": "r²SCAN", "program": "dft", "energy_above_hull_meV_per_atom": 63, "magnetic_order": "antiferromagnetic"}, "notes_on_the_results": {"notes": ["The plasma frequency is 1.23 eV in the ab plane and 1.92 along c, with a root mean square of 1.50. On their own k-mesh, these sums have 0.33 states per eV and atom at the Fermi level.", "The resistivity times λ is 73.1 × 10⁻¹⁶ Ω m² in the ab plane and 34.4 along c, with a harmonic mean of 53.2.", "The remaining notes are on the crystal's structure and ground state.", "Only some starts reach its moments, and DFT often gives such a metal moments that the real one lacks, so this one's may not be real.", "In its magnetic order, a distortion shifts atoms by up to 0.02 Å, which is averaged out in the structure that is given."]}, "run_times": {"this_property": ["r²SCAN single point with band energies, 8 runs (18 atoms, 512 k-points, spin-polarised): from 1.7 min (bands at 48 k-points) to 4.1 min (bands at 320 k-points) on 16 vCPUs (AMD EPYC), summing to 24 min.", "BoltzTraP2, band interpolation and Boltzmann transport, 4 runs (18 atoms, 22 bands): from 6 s (48 irreducible k-points) to 9 s (724 irreducible k-points) on 4 vCPUs (Intel Xeon), summing to 28 s.", "Together these used 6.4 vCPU-hours."]}}